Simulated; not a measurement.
{"formula": "Li2IrO3", "space_group": "C2/m", "property": "the elastic constants, and the bulk, shear and Young's moduli", "method": {"name": "small strains, starting from the crystal as relaxed in LDA", "program": "our DFT code", "run_in": "LDA", "as_run": ["Our DFT code strained the relaxed crystal, in LDA."], "in_general": "The cell is strained slightly along each independent direction, its atoms are relaxed, and the elastic constants are read from the stresses, in the ground state's own method and magnetic order. The moduli are Hill's means for a dense polycrystal at 0 K. They say how a perfect crystal gives at first, and nothing of when it yields or breaks. Our DFT code, VASP or ABINIT gives the forces and stresses, and our own scripts fit the constants to them. Outside our DFT code they also relax the atoms, and they correct VASP's stress for its cutoff.", "caveats": ["The ground state's runs didn't search the filling of the open d or f shell, so a state of lower energy, perhaps with a gap, may have been missed."]}, "notes": ["Our DFT code strained the relaxed crystal, in LDA."], "caution": "Some of these results are doubtful; see the notes after them.", "structure": {"cell": {"a": 4.909, "b": 8.826, "c": 5.014, "beta": 108.82}, "sites": [["Li", "2a", 0, 0, 0], ["Li", "2d", 0, 0.5, 0.5], ["Li", "4g", 0, 0.3413, 0], ["Ir", "4h", 0, 0.17, 0.5], ["O", "4i", 0.2303, 0, 0.7288], ["O", "8j", 0.2503, 0.1683, 0.255]], "relaxed_in": "LDA", "starting_structure": "a calculated one from the Open Quantum Materials Database"}, "values": {"bulk_modulus_in_GPa": null, "shear_modulus_in_GPa": null, "Young's_modulus_in_GPa": null}, "notes_on_the_results": {"notes": ["Stiffness: a strain of about 2% moves atoms by up to 0.13 Å, which gains up to 20 meV per atom, so the crystal is unstable or nearly so, and there are no reliable elastic constants.", "A linear fit to the stresses all the same gives, in GPa, C₁₁ = 213, C₁₂ = 107, C₁₃ = 70.2, C₂₂ = 244, C₂₃ = 84.8, C₃₃ = 205, C₄₄ = 49.7, C₅₅ = 55.6, C₆₆ = −129, C₁₅ = −1.8, C₂₅ = 0.7, C₃₅ = −0.8, C₄₆ = −108 (atoms relaxed under strains of about 2%, x along a and y in the plane of a and b). By those the crystal would be mechanically unstable. These numbers may be far off, and don't count as results."]}, "run_times": {"this_calculation": ["Our DFT code, LDA relaxation in a fixed cell for the elastic constants, 13 runs (24 atoms, 726 k-points, spin-polarised): from 77 s (6 steps) to 13 min (13 steps) on 16 vCPUs, summing to 79 min.", "Our DFT code, LDA single point for the elastic constants (24 atoms, 726 k-points, spin-polarised): 29 s on 16 vCPUs (AMD EPYC).", "Together these used 21 vCPU-hours."]}}